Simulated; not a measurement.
{"formula": "Ra2ZnPuO6", "space_group": "Fm-3m", "property": "refractive index and optical absorption", "method": {"name": "r²SCAN by independent particles, moved to HSE06's gap, without excitons, local fields, phonons or spin–orbit coupling", "program": "dft", "known_error": "We have no test on magnets, and in our tests on 54 other crystals with direct gaps over 1.2 eV, it missed the refractive index measured below the gap by 3% on average."}, "notes": ["Spin–orbit coupling, which is left out, splits a partly filled f shell, and may change the gap and this spectrum markedly.", "The onsets share the error of HSE06's gap. We have no test on such magnets, and in our tests on four magnetic dioxides of actinides HSE06 missed the measured gap by 0.3 eV on average.", "The remaining notes are on the crystal's structure and ground state.", "Nearly all the compounds of Ra from which the hull is built are copies of like elements' compounds, so a missing competing phase is likelier than usual.", "A partly filled 5f shell has several states in r²SCAN, and a calculation can end in one that is up to 0.1 eV per atom above the lowest, with another gap and another ranking of the magnetic orders.", "r²SCAN puts the filled 5f levels of plutonium too high and the empty ones too low, so the real gap may be much wider than r²SCAN's, as it was by 1.5 to 2 eV in our tests of three dioxides.", "With spin–orbit coupling a gap in r²SCAN is usually too narrow, so it needn't be nearer the real one than the gap without.", "r²SCAN can choose the wrong magnetic order, or give one to a crystal that really has none."], "caution": "Some of these results are doubtful; see the notes after them.", "structure": {"cell": {"a": 8.456}, "sites": [["Ra", "8c", 0.25, 0.25, 0.25], ["Zn", "4a", 0, 0, 0], ["Pu", "4b", 0.5, 0.5, 0.5], ["O", "24e", 0.2546, 0, 0]], "relaxed_in": "r²SCAN", "starting_structure": "a guess, made by putting other elements into another crystal's structure, with its cell estimated from like compounds, by learned potentials and a fit to DFT's volumes"}, "values": {"refractive_index_at_long_wavelengths": 2.17, "electronic_permittivity": 4.72, "refractive_index_at_589_nm": 2.25, "abbe_number": null, "onset_of_direct_absorption_at_1_per_μm_eV": 2.75, "onset_above_band_gap_eV": 0.07, "onset_of_direct_absorption_at_10_per_μm_eV": 3.99, "direct_absorption_at_589_nm_per_μm": 0, "efficiency_of_an_ideal_solar_cell_0.5_μm_thick_by_direct_absorption_percent": 5.9}, "ground_state": {"method": "r²SCAN", "program": "dft", "energy_above_hull_meV_per_atom": 0, "magnetic_order": "antiferromagnetic"}, "notes_on_the_results": {"notes": ["Every transition is moved up by 1.81 eV, which makes the least direct gap 2.68 eV, as in HSE06. That is also its band gap.", "The transition across r²SCAN's least direct gap is forbidden or nearly so: its Kane energy 2|p|²/m is under 0.01 eV. The first transition at that point whose mean Kane energy is 1 eV or more lies 2.66 eV higher.", "Some polarisation reaches 1 per μm at 2.73 eV, and at 3.66 eV all of them do, a spread of 0.92 eV. In between, the strongest absorption falls back to 0.09 per μm, at 2.96 eV.", "Up to 10 eV, the mean ε₂, smoothed by 0.1 eV, has peaks of 3.9 at 5.2 eV and 6.2 at 6.3 eV.", "The mean index rises by 0.0772 from 656 to 486 nm, for an Abbe number of 16.2, which doesn't count, since the crystal absorbs at or near those wavelengths.", "Sunlight (AM1.5G) offers 4.2 mA/cm² above the band gap of 2.68 eV, of which a film 500 nm thick on a mirror, with no reflection at its front, absorbs 2.7. With only the radiative loss of a perfect absorber with that gap, a film's efficiency would be 5.9%. That is as uncertain as the absorption near the edge.", "The shift exceeds the gap that it corrects, so the strength of the absorption near the edge is uncertain. Where that absorption is strong, the index is uncertain too, even at long wavelengths. In a magnet one shift for all transitions is crude, and those within an ion's own shell, which colour many such crystals, are missing. Its magnetic order, with its orbitals, has less symmetry than the given structure, and so adds to any difference between polarisations. Domains, or warmth, would average that part out. With Pu, spin–orbit coupling could lower the edge by anything from almost nothing to about 1.2 eV, and no value from this spectrum is corrected for that. If p, d or f levels of Pu form a band edge, spin–orbit coupling mixes them, which can brighten a weak or forbidden transition, though not one that parity forbids, and can shrink the spread between polarisations. r²SCAN misplaces the f levels of Pu, so the transitions from or to them are unreliable.", "The order of its spins splits polarisations that the given structure makes alike, so the spread of the onsets is unsure, and the birefringence may owe something to that order.", "The remaining notes are on the crystal's structure and ground state.", "The ground state's moments on plutonium are the spins alone, without the orbital moments that spin–orbit coupling brings. The real moments on plutonium, and their order, may be quite different, or they may vanish.", "In its magnetic order, a distortion strains the crystal by up to 0.4%, which is averaged out in the structure that is given."]}, "run_times": {"this_property": ["HSE06 single point with band energies, 2 runs (20 atoms, 25 k-points, bands at 3 k-points, spin-polarised): 7.2 to 11 min each on 32 vCPUs (Intel Xeon).", "PBEsol+U single point, 2 runs (20 atoms, 16 k-points, spin-polarised): 32 to 51 s each on 4 vCPUs (Intel Xeon).", "PBEsol+U search for the lowest filling of the orbitals (20 atoms, 16 k-points, spin-polarised, light settings): 9.3 min on 4 vCPUs (Intel Xeon).", "r²SCAN single point with independent-particle optics, 2 runs (20 atoms, 196 k-points, spin-polarised): 43 s (1 k-point for the optics, 71 empty bands) and 28 min (108 empty bands, k·p interpolation between the k-points) on 16 vCPUs (Intel Xeon).", "Together these used 18 vCPU-hours."]}}